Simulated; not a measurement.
{"formula": "MgTi2O4", "space_group": "P1", "property": "effective masses", "method": {"name": "r²SCAN+U without spin–orbit coupling or phonons, as the bare bands' conductivity masses, averaged over each edge's carriers at 300 K", "program": "The DFT code and BoltzTraP2 26.3.1"}, "notes": ["A carrier's mass is the harmonic mean over directions.", "The distance to the next band is the least at one k-point, among the states within 0.1 eV of the edge.", "A density-of-states mass is that of one band with both spins which would hold as many carriers.", "The moments are held in their order, which a real crystal may have lost at 300 K. Another order, even of nearly the same energy, can halve or double a heavy mass.", "Values are capped at 50 mₑ. A heavier mass is only rough, and the interpolation's noise can make it far too light.", "These masses can depend strongly on the U, and with the same U two codes differed by a quarter in one of our tests. Real carriers in such a crystal may hop as small polarons, which are left out.", "Coordinates of k are in the reciprocal axes of the conventional cell.", "The remaining notes are on the crystal's structure and ground state.", "r²SCAN+U can choose the wrong magnetic order, or give one to a crystal that really has none.", "A U can give moments to a compound with one d electron that really has none, as it does the metal SrVO₃, and VO₂, whose ions really pair.", "With a U, an order of the d orbitals can distort a crystal far more than it really does."], "caution": "Some of these results are doubtful; see the notes after them.", "values": {"electron_mass_mₑ": 12, "electron_masses_by_direction_mₑ": {"at 3° from the normal to the bc plane": 5.7, "at 5° from b": 17, "at 3° from c": "over 50"}, "electron_density_of_states_mass_mₑ": 5.5, "effective_density_of_conduction_states_at_300_K_per_cm3": 3.3e+20, "conduction_bottom_at": "Γ", "distance_to_the_next_conduction_band_of_its_spin_eV": 0.06, "distance_to_the_conduction_bottom_of_the_other_spin_eV": 0.15, "hole_mass_mₑ": 4.7, "hole_masses_by_direction_mₑ": {"at 18° from a": 2.1, "at 18° from the normal to the ac plane": 6.3, "along c": "over 50"}, "hole_density_of_states_mass_mₑ": 7.1, "effective_density_of_valence_states_at_300_K_per_cm3": 4.7e+20, "valence_top_at": "zone-boundary point k = (0.5, −0.5, 0.5)", "distance_to_the_next_valence_band_of_its_spin_eV": 0.01, "distance_to_the_valence_top_of_the_other_spin_eV": 0.05}, "structure": {"cell": {"a": 5.991, "b": 6.038, "c": 14.913, "alpha": 90.61, "beta": 90.02, "gamma": 119.53}, "sites": [["Mg", "1a", 0, 0, 0], ["Mg", "1a", 0.0012, 0.0057, 0.6242], ["Mg", "1a", 0.3319, 0.6663, 0.9587], ["Mg", "1a", 0.6623, 0.3349, 0.2942], ["Mg", "1a", 0.6664, 0.3395, 0.6676], ["Mg", "1a", 0.9983, 0.0063, 0.3778], ["Ti", "1a", 0.1626, 0.8267, 0.1694], ["Ti", "1a", 0.1635, 0.3302, 0.1688], ["Ti", "1a", 0.3259, 0.167, 0.8351], ["Ti", "1a", 0.3303, 0.6734, 0.3362], ["Ti", "1a", 0.3316, 0.6692, 0.7108], ["Ti", "1a", 0.501, 0.5046, 0.5025], ["Ti", "1a", 0.5079, 0.0158, 0.5033], ["Ti", "1a", 0.6629, 0.3311, 0.043], ["Ti", "1a", 0.6651, 0.8348, 0.1678], ["Ti", "1a", 0.8315, 0.1626, 0.8357], ["Ti", "1a", 0.8379, 0.6763, 0.8357], ["Ti", "1a", 0.9935, 0.5035, 0.5033], ["O", "1a", 0.0163, 0.5205, 0.2459], ["O", "1a", 0.1468, 0.8373, 0.9121], ["O", "1a", 0.1633, 0.31, 0.9144], ["O", "1a", 0.1684, 0.3651, 0.4222], ["O", "1a", 0.1896, 0.8309, 0.4201], ["O", "1a", 0.3129, 0.1427, 0.0903], ["O", "1a", 0.3347, 0.6623, 0.0919], ["O", "1a", 0.3367, 0.6827, 0.5812], ["O", "1a", 0.3563, 0.2001, 0.5795], ["O", "1a", 0.4728, 0.509, 0.2492], ["O", "1a", 0.495, 0.98, 0.2477], ["O", "1a", 0.5011, 0.0253, 0.7534], ["O", "1a", 0.5141, 0.4993, 0.7579], ["O", "1a", 0.6414, 0.8156, 0.4231], ["O", "1a", 0.6637, 0.3372, 0.4247], ["O", "1a", 0.6676, 0.3421, 0.9132], ["O", "1a", 0.6875, 0.8616, 0.9127], ["O", "1a", 0.8138, 0.1755, 0.5799], ["O", "1a", 0.8329, 0.6494, 0.5812], ["O", "1a", 0.8344, 0.6856, 0.0853], ["O", "1a", 0.8484, 0.1632, 0.0902], ["O", "1a", 0.9798, 0.4792, 0.7575], ["O", "1a", 0.9957, 0.0005, 0.2445], ["O", "1a", 0.9964, 0.9985, 0.7571]], "relaxed_in": "r²SCAN+U (U = 1.4 eV on Ti)", "starting_structure": "a calculated one from the Materials Project"}, "ground_state": {"method": "r²SCAN+U", "program": "dft", "energy_above_hull_meV_per_atom": 23, "magnetic_order": "ferrimagnetic", "kind_of_order_is_decided_in_this_method": false}, "notes_on_the_results": {"notes": ["Electrons, whose edge lies at Γ: 5.66 mₑ at 3° from the normal to the bc plane, 17.1 at 5° from b and 95 at 3° from c, with a harmonic mean of 12.2. Their density-of-states mass, that of one band with both spins which would hold as many carriers as all their valleys do, is 5.52 mₑ. At the edge's own wavevector, the next band of its spin lies 0.09 eV higher. Among the states within 0.1 eV of the edge, that vertical distance falls to about 0.06 eV. The other spin's edge lies about 0.15 eV higher.", "Holes, whose edge lies at the zone-boundary point k = (0.5, −0.5, 0.5): 2.10 mₑ at 18° from a, 6.27 at 18° from the normal to the ac plane and 3100 along c, with a harmonic mean of 4.72. Their density-of-states mass, that of one band with both spins which would hold as many carriers as all their valleys do, is 7.06 mₑ. At the edge's own wavevector, the next band of its spin lies 0.03 eV lower. Among the states within 0.1 eV of the edge, that vertical distance falls to about 0.01 eV. The other spin's edge lies about 0.05 eV lower.", "HSE06 puts the valence top at zone-boundary point k = (0.5, −0.5, 0), so the holes' masses may differ from these.", "HSE06 puts the conduction bottom in the other spin, so the electrons' masses may differ from these.", "The gap of these bands, 0.99 eV, is well under HSE06's, 1.80, but HSE06 can overstate the gaps of such compounds, so either may be the nearer.", "The remaining notes are on the crystal's structure and ground state.", "The crystal's relaxation began in space group P3m1 with 42 atoms in the primitive cell, and didn't keep that symmetry.", "The crystal lies 23 meV per atom above another structure of this formula, one from the Materials Project in space group P4_1.", "The magnetic order is undecided, since the lowest states are too close to rank with confidence."], "on_the_method": {"known_error": "We have no test on magnets or on bands as narrow as its electrons' and holes', whose masses depend strongly on the functional and the U, and whose real carriers often hop as small polarons."}}, "run_times": {"this_property": ["r²SCAN+U single point with band energies, 6 runs (42 atoms, 96 k-points, spin-polarised): from 1.8 min (bands at 1 k-point) to 8.6 min (bands at 320 k-points) on 16 vCPUs (AMD EPYC), summing to 36 min.", "BoltzTraP2, band interpolation and Boltzmann transport (42 atoms, 21 bands, 594 irreducible k-points): 12 s on 4 vCPUs (AMD EPYC).", "Together these used 9.5 vCPU-hours."]}}